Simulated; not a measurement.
{"formula": "La7Ir2Te2", "space_group": "Imm2", "property": "magnetic ground state among collinear orders", "method": {"name": "r²SCAN", "program": "dft", "known_error": "On metals with no moment on V to Ni or in an f shell in our tests, it told rightly whether a magnet has a net moment or is an antiferromagnet in 4 of 7, gave moments to 7 of 18 that have no magnetic order, and made weak magnets' moments several times too large. Its competing phases and elements may have used any of our builds. Put on one zero, their energies agreed within 0.13 meV per atom in nine of ten, but about one magnetic run in fifty ended in another state."}, "notes": ["The moments are spins alone, and a site's is that within a sphere whose radius is about 0.4 of its atom's shortest bond.", "A label such as La2 counts that element's sites, in the structure's order.", "The values with spin–orbit coupling rest on a further run, with no atom moved and the spins started along c. All the others leave it out.", "The polarisation is averaged over about 0.1 eV."], "caution": "Some of these results are doubtful; see the notes after them.", "structure": {"cell": {"a": 4.115, "b": 16.745, "c": 10.104}, "sites": [["La", "2a", 0, 0, 0], ["La", "4d", 0, 0.1317, 0.4102], ["La", "4d", 0, 0.3165, 0.6091], ["La", "4d", 0, 0.354, 0.2674], ["Ir", "4d", 0, 0.2418, 0.9057], ["Te", "2a", 0, 0, 0.6621], ["Te", "2b", 0, 0.5, 0.7568]], "relaxed_in": "r²SCAN", "starting_structure": "a calculated one from the Open Quantum Materials Database"}, "values": {"magnetic_order": "ferromagnetic", "kind_of_order_is_decided_in_this_method": false, "net_moment_μB_per_formula_unit": 0.4, "magnetisation_T": 0.013, "site_moments_μB": {"La2": 0.03, "La3": 0.06, "La4": -0.03}, "spin_polarisation_at_fermi_level_percent": 14, "with_spin_orbit": {"net_spin_moment_μB_per_formula_unit": 0.28}, "without_it_on_the_same_k_points": {"net_spin_moment_μB_per_formula_unit": 0.21}, "list_of_orders": [{"order": "parallel spins", "energy_meV_per_magnetic_atom": 0}, {"order": "no moments", "energy_meV_per_magnetic_atom": 2.4}]}, "ground_state": {"method": "r²SCAN", "program": "dft", "energy_above_hull_meV_per_atom": 57}, "notes_on_the_results": {"notes": ["By their coarse meshes of k-points, the list's energies can be several meV off.", "The magnetic order is undecided, since no order with opposed spins was tried. The values are for parallel spins. The pairs that Te bridges at over 140° are La–Te–La at 6.39 Å (143°) and 6.43 Å (142°), all parallel. DFT often gives a metal weak moments that the real one lacks, so this one's may not be real.", "This is the lowest state found from two collinear starts. The list's distances and energies, per magnetic atom, are from rougher runs with fewer k-points, on the structure relaxed from parallel spins. With the two compared states relaxed and with the full k-points, the best other state lies 2.0 meV per magnetic atom higher. The atoms that count as magnetic here are 6/7 of the La.", "Its states at the Fermi level have no value with spin–orbit coupling, since the ground state and the further runs with it and without it don't all have the same net moment, which may or may not be the coupling's doing."]}}